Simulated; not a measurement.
{"material": "amorphous Zr₂Al₂O₇", "defect": "H in place of O", "method": "These results are calculated by density functional theory, in the hybrid HSE06 unless a key names another functional. The film is modelled by 6 periodic cells, with no surface, which were chosen from 8 for a low energy and a wide gap. First the learned potential PET-MAD-S 1.6 quenched them from the melt at about 60 K/ps, with springs to keep hot anions from pairing. r²SCAN then aged each by keeping whichever of over 100 local disturbances lowered it, and r²SCAN+rVV10 relaxed it to zero stress. Plain r²SCAN then relaxed its atoms once more. Each site is a random O atom of a cell. The film only relaxes about the defect, and isn't melted or annealed with it, so an impurity that was there during growth may be bonded otherwise. Our plane-wave PAW DFT code relaxed each charge at fixed volume and spin, first in r²SCAN (500 eV) from distorted starts and from the neighbouring charges' structures, and then in HSE06 (450 eV) from the best of those, at Γ. Spin–orbit coupling and zero-point motion are left out. Charged cells have Kumagai and Oba's correction, and vertical levels that of Gake et al., both in our own code, with the film's dielectric constants from perturbation theory in r²SCAN, at Γ in one to three of its cells.", "known_error": "In our tests, mostly on vacancies, H and main-group guests in oxides and nitrides, a site's thermodynamic level in HSE06 moved by 0.05 eV in VASP at the same structures (root mean square), by 0.2 in a cell four times as large, and by 0.2 with 60% more starts, which moved a mean of six sites by 0.1. Most hardly moved, and a few by 1 eV or more. Those starts moved HSE06's vertical levels by 0.4 eV, and formation energies in both HSE06 and r²SCAN by 0.2, apart from two sites in Si₃N₄. Where we compared them, HSE06's gaps of such cells lay from about 1.5 eV under measured ones (SiO₂ and AlN) to about 1 over (Nb₂O₅), so whether a level near an edge is in a real film's gap isn't settled.", "check_against_measurements": "In HSE06, eleven vertical levels in amorphous oxides were 0.9 eV from measured absorption, photoemission and detrapping energies (root mean square), which misses our bar of 0.6, though an absorption also has the attraction that these leave out. The error in a change was 1.2 eV, against 2.1 for predicting none. HSE06's thermodynamic levels in two silicate glasses failed against redox potentials in melts: under 80% of pairs were in order, and changes were worse than predicting none. A melt compensates each charge and these cells don't, and the errors follow the defect's charge, by about 1 eV for each unit.", "definitions": "A level is the Fermi level at which two relaxed charges are equal in energy, whatever barrier lies between them. A vertical level keeps the atoms of its first charge, and has no attraction between electron and hole. Each method's edges are its own highest filled and lowest empty levels of the same cell with nothing added. They can be tail states, and they and the film's own traps can lie on the miscoordinated atoms that a fast quench leaves. U is the level at which a charge gains an electron less that at which it loses one. It is given only at sites where every carrier is on or beside the defect, so its mean needn't be the difference of the mean levels. A carrier counts as spread if under about half of it lies in a sphere of 15 atoms' volume. So small a cell can't hold a shallow, hydrogen-like state. A state with no unpaired electron is spin-restricted. Each method has its own state of each charge, which is the lowest that it found, except that one with a spread carrier has to be 0.7 eV lower to count, and one with a carrier trapped elsewhere 0.5 eV. Charges that weren't tried can be lower, as the film itself can trap further carriers. A bond is any contact within 0.45 Å of the covalent radii's sum that no third atom bridges at over 80°. Formation energies have the Fermi level at the method's own valence edge, and exchange atoms with H₂ molecules and O₂ molecules. They leave out what the glass itself gained, where undoing the defect shows a gain. An atom's spin or share is that in its Voronoi cell.", "charges_tried": ["+1", "0", "−1"], "site": "4 of 6", "place_angstrom": [6.79, 1.08, 0.3], "bonds_of_the_O_that_was_there_in_r2scan": "Al at 1.73, Zr at 1.90 Å", "the_host_cells_atoms_by_number_of_bonds_in_r2scan": {"Al": {"4": 10, "5": 8, "6": 2}, "O": {"2": 2, "3": 54, "4": 13, "5": 1}, "Zr": {"5": 1, "6": 8, "7": 10, "8": 1}}, "structure_before_relaxing_made_from_the_r2scan_host": {"lattice_angstrom": [[10.825, 0.363, -0.146], [0.36, 10.8, 0.11], [-0.147, 0.114, 10.931]], "positions_angstrom": {"Al1": [8.62, 1.6, 8.9], "Al2": [7.58, 10.21, 0.3], "Al3": [9.9, 3.07, 6.56], "Al4": [7.28, 7.01, 9.49], "Al5": [2.55, 7.29, 1.94], "Al6": [4.23, 2.61, 1.33], "Al7": [7.4, 5.77, 1.21], "Al8": [0.47, 0.32, 7.69], "Al9": [0.63, 0.97, 4.49], "Al10": [3.41, 1.1, 4.15], "Al11": [5.43, 6.5, 3.53], "Al12": [4.3, 4.5, 7.26], "Al13": [2.96, 9.18, 3.81], "Al14": [6.0, 3.12, 3.83], "Al15": [-0.04, 1.85, 0.77], "Al16": [7.26, 8.46, 2.86], "Al17": [5.66, 9.37, 5.38], "Al18": [8.4, 4.58, 8.65], "Al19": [2.14, 2.72, 6.81], "Al20": [8.94, 8.15, 7.1], "O21": [10.21, 2.54, 4.97], "O22": [6.53, 9.32, 1.5], "O23": [3.67, 8.76, 9.24], "O24": [0.43, 10.71, 1.55], "O25": [4.21, 10.71, 0.08], "O26": [4.81, 0.51, 8.17], "O27": [4.79, 2.16, 4.75], "O28": [2.15, 1.82, 5.27], "O29": [8.53, 4.0, 7.0], "O30": [3.69, 6.69, 3.3], "O31": [4.61, 6.11, 6.29], "O32": [0.76, 6.1, 5.64], "O33": [2.18, 10.78, 3.63], "O34": [6.29, 4.76, 0.22], "O35": [-0.23, 4.74, 3.29], "O36": [3.4, 4.2, 1.33], "O37": [8.05, 9.9, 3.7], "O38": [4.32, 10.17, 4.61], "O39": [8.63, 4.89, 4.64], "O40": [10.26, 11.22, 3.91], "O41": [4.17, 5.38, 8.77], "O42": [3.5, 7.03, 0.4], "O43": [6.34, 9.62, 10.0], "O44": [1.32, 6.0, 1.52], "O45": [7.97, 8.26, 8.53], "O46": [9.11, 2.29, 1.45], "O47": [7.23, 1.41, 7.67], "O48": [8.36, 7.0, 5.92], "O49": [5.66, 8.69, 7.03], "O50": [9.15, 9.68, 1.04], "O51": [2.59, 8.17, 5.22], "O52": [3.8, 2.76, 7.63], "O53": [1.46, 5.86, 9.66], "O54": [1.82, 1.6, 0.18], "O55": [6.36, 6.85, 2.08], "O56": [3.65, 8.99, 2.11], "O57": [10.57, 7.65, 7.48], "O58": [10.7, 8.15, 10.39], "O59": [1.82, 1.35, 8.07], "O60": [0.53, 3.49, 7.22], "O61": [8.59, 10.71, 9.57], "O62": [8.31, 6.47, 10.85], "O63": [1.35, 8.34, 2.83], "O64": [5.57, 7.18, 9.95], "O65": [4.28, 2.88, 10.47], "O66": [8.04, 4.44, 2.07], "O67": [5.87, 3.84, 6.74], "O68": [10.41, 8.63, 4.76], "O69": [8.05, 3.19, 9.64], "O70": [8.78, 9.86, 6.69], "O71": [3.44, 1.49, 2.39], "O72": [2.33, 7.25, 7.62], "O73": [7.53, 2.31, 4.31], "O74": [1.0, 10.54, 6.13], "O75": [5.95, 4.93, 4.22], "O76": [0.12, 3.72, 0.63], "O77": [2.59, 4.58, 6.71], "O78": [10.08, 1.5, 10.01], "O79": [9.78, 1.59, 7.48], "O80": [2.48, 4.45, 4.0], "O81": [8.9, 7.62, 2.83], "O82": [6.11, 8.03, 4.27], "O83": [0.55, 2.24, 2.78], "O84": [1.88, 9.37, 0.04], "O85": [9.94, 5.39, 8.88], "O86": [7.17, 5.76, 8.25], "O87": [0.75, 9.53, 8.53], "O88": [5.77, 2.88, 2.13], "O89": [6.55, 10.82, 5.9], "Zr90": [4.49, 7.41, 8.03], "Zr91": [0.79, 5.48, 7.75], "Zr92": [1.76, 7.99, 9.61], "Zr93": [8.18, 0.37, 4.97], "Zr94": [7.35, 2.85, 0.66], "Zr95": [2.52, 10.81, 1.46], "Zr96": [4.41, 5.19, -0.19], "Zr97": [9.41, 3.4, 3.21], "Zr98": [10.46, 10.26, 10.58], "Zr99": [5.48, 1.82, 6.74], "Zr100": [9.79, 6.57, 4.32], "Zr101": [1.53, 4.06, 2.33], "Zr102": [7.21, 5.27, 6.0], "Zr103": [2.76, 5.99, 5.14], "Zr104": [10.26, 9.55, 2.82], "Zr105": [10.56, 6.12, 10.76], "Zr106": [4.77, 8.91, 11.19], "Zr107": [3.39, 1.39, 9.45], "Zr108": [0.95, 8.51, 6.37], "Zr109": [7.04, 10.16, 8.16], "H110": [6.79, 1.08, 0.3]}}, "gap_in_hse06_ev": 5.17, "gap_in_r2scan_ev": 4.0, "levels": [{"charges": "+1/0", "above_valence_edge_in_hse06_ev": 4.51, "below_conduction_edge_in_hse06_ev": 0.66, "above_valence_edge_in_r2scan_ev": 3.66, "notes_on_hse06": ["Here a carrier lies mainly on the film's atoms beyond the defect's first neighbours at charge 0, in a trap that the film has anyway or that the defect made."]}, {"charges": "0/−1", "above_valence_edge_in_hse06_ev": 4.58, "below_conduction_edge_in_hse06_ev": 0.59, "above_valence_edge_in_r2scan_ev": 3.81, "notes_on_hse06": ["Here a carrier lies mainly on the film's atoms beyond the defect's first neighbours at charge 0 and −1, in a trap that the film has anyway or that the defect made."]}], "gained_by_the_glass_itself_in_r2scan_ev": 0.07, "states_in_hse06": [{"charge": "+1", "unpaired_electrons": 0, "lowest_of_the_charges_tried_at_fermi_levels": "below 4.51 eV", "formation_energy_in_hse06_ev": 0.42, "formation_energy_in_r2scan_ev": 1.37, "correction_included_in_hse06_ev": 0.09, "bonds_of_the_added_H": "Al at 1.66, Zr at 2.07 Å", "unpaired_electrons_tried_in_either_method": [0], "starts": {"HSE06": 1, "r²SCAN": 8}, "largest_force_ev_per_angstrom": 0.015, "relaxed_positions_of_atoms_that_moved_over_0.15_angstrom": {"Al7": [7.55, 5.96, 1.45], "Al9": [0.68, 0.94, 4.67], "O21": [10.39, 2.68, 4.93], "O34": [6.55, 4.76, 0.05], "O37": [8.2, 9.88, 3.69], "O40": [10.25, 11.37, 4.0], "O41": [4.2, 5.43, 8.92], "O43": [6.31, 9.77, 10.04], "O55": [5.86, 6.5, 1.75], "O63": [1.38, 8.48, 2.75], "O65": [4.55, 2.65, 10.54], "O68": [10.39, 8.56, 4.56], "O81": [8.34, 7.14, 2.75], "O83": [0.55, 2.37, 2.59], "Zr96": [4.67, 5.38, -0.01], "Zr104": [10.38, 9.81, 2.81], "H110": [6.93, 0.95, 0.6]}}, {"charge": "0", "unpaired_electrons": 1, "carriers": "some trapped elsewhere in the film", "lowest_of_the_charges_tried_at_fermi_levels": "above 4.51 eV and below 4.58 eV", "formation_energy_in_hse06_ev": 4.93, "formation_energy_in_r2scan_ev": 5.03, "bonds_of_the_added_H": "Al at 1.66, Zr at 2.07 Å", "atoms_with_most_spin": [{"atom": "Zr100", "spin": 0.34, "from_the_added_atom_angstrom": 6.6, "bonds": "O at 2.06, O at 2.14, O at 2.14, O at 2.20, O at 2.23, O at 2.23 Å"}, {"atom": "Zr104", "spin": 0.31, "from_the_added_atom_angstrom": 4.3, "bonds": "O at 2.01, O at 2.06, O at 2.11, O at 2.16, O at 2.27, O at 2.39 Å"}], "other_minima": [{"uncorrected_energy_over_this_in_hse06_ev": 0.15, "unpaired_electrons": 1}, {"uncorrected_energy_over_this_in_hse06_ev": 0.78, "unpaired_electrons": 1, "carriers": "on or beside the defect"}], "unpaired_electrons_tried_in_either_method": [1], "starts": {"HSE06": 3, "r²SCAN": 19}, "largest_force_ev_per_angstrom": 0.05, "relaxed_positions_of_atoms_that_moved_over_0.15_angstrom": {"Al7": [7.48, 5.92, 1.43], "Al9": [0.66, 0.91, 4.69], "Al11": [5.33, 6.46, 3.4], "O21": [10.36, 2.67, 4.9], "O34": [6.53, 4.73, 0.05], "O35": [-0.27, 4.83, 3.14], "O40": [10.26, 11.29, 4.05], "O55": [5.76, 6.45, 1.7], "O65": [4.55, 2.63, 10.54], "O78": [10.18, 1.49, 9.9], "O81": [8.11, 7.03, 2.77], "O82": [5.97, 8.03, 4.15], "O83": [0.56, 2.38, 2.58], "Zr96": [4.66, 5.37, -0.02], "Zr100": [9.75, 6.65, 4.2], "Zr104": [10.39, 9.68, 2.85], "H110": [6.93, 0.92, 0.6]}}, {"charge": "−1", "unpaired_electrons": 0, "carriers": "some trapped elsewhere in the film", "lowest_of_the_charges_tried_at_fermi_levels": "above 4.58 eV", "formation_energy_in_hse06_ev": 9.51, "formation_energy_in_r2scan_ev": 8.84, "correction_included_in_hse06_ev": 0.28, "bonds_of_the_added_H": "Al at 1.64, Zr at 2.03 Å", "trapped_pairs": [{"what": "a pair of electrons", "mainly_on": [{"atom": "Zr90", "share": 0.23, "from_the_added_atom_angstrom": 6.3, "bonds": "O at 2.09, O at 2.12, O at 2.16, O at 2.16, O at 2.23, O at 2.28 Å"}, {"atom": "Zr96", "share": 0.21, "from_the_added_atom_angstrom": 5.3, "bonds": "O at 1.96, O at 2.11, O at 2.12, O at 2.13, O at 2.33, O at 2.65 Å"}, {"atom": "Zr92", "share": 0.2, "from_the_added_atom_angstrom": 6.7, "bonds": "O at 2.05, O at 2.12, O at 2.21, O at 2.22, O at 2.24, O at 2.27, O at 2.30 Å"}]}], "other_minima": [{"uncorrected_energy_over_this_in_hse06_ev": 0.29, "unpaired_electrons": 2}], "unpaired_electrons_tried_in_either_method": [0, 2], "starts": {"HSE06": 2, "r²SCAN": 28}, "largest_force_ev_per_angstrom": 0.012, "relaxed_positions_of_atoms_that_moved_over_0.15_angstrom": {"Al6": [4.01, 2.56, 1.13], "Al15": [-0.36, 1.85, 0.91], "O23": [3.76, 8.96, 9.24], "O24": [0.51, 10.87, 1.5], "O25": [4.39, 10.71, 0.18], "O34": [6.15, 4.84, 0.2], "O36": [3.27, 4.18, 1.1], "O41": [4.36, 5.28, 8.67], "O42": [3.45, 7.24, 0.5], "O46": [8.81, 2.27, 1.46], "O54": [2.43, 1.76, 0.13], "O56": [3.63, 9.13, 2.19], "O58": [10.85, 8.15, 10.46], "O65": [4.78, 2.6, 10.49], "O66": [7.88, 4.41, 1.97], "O71": [3.32, 1.63, 2.48], "O83": [0.36, 2.26, 2.74], "O84": [1.96, 9.58, -0.01], "O88": [5.62, 2.77, 2.08], "Zr92": [2.03, 7.98, 9.69], "Zr94": [7.03, 2.97, 0.6], "Zr96": [4.19, 5.45, -0.35], "Zr98": [10.61, 10.27, 10.56], "Zr107": [3.56, 1.32, 9.46], "H110": [6.91, 0.96, 0.4]}}]}